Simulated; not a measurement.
{"formula": "K3CoF6", "space_group": "C2/m", "property": "refractive index and optical absorption", "method": {"name": "r²SCAN+U by independent particles, moved to HSE06's gap, without excitons, local fields, phonons or spin–orbit coupling", "program": "dft", "known_error": "We have no test on magnets, and in our tests on 54 other crystals with direct gaps over 1.2 eV, it missed the refractive index measured below the gap by 3% on average."}, "notes": ["In a magnet one shift for all transitions is crude, and those within an ion's own shell, which colour many such crystals, are missing.", "The onsets share the error of HSE06's gap. In our tests on 44 magnetic insulators of 3d metals, HSE06 missed the measured gap, mostly an edge of absorption, by 0.7 eV on average, and was usually too wide.", "The remaining notes are on the crystal's structure and ground state.", "In our tests on five chlorides and bromides, the gap in r²SCAN with a U was up to 1.5 eV too narrow. We have tested no fluoride, whose gap may be several eV too narrow.", "r²SCAN+U can choose the wrong magnetic order, or give one to a crystal that really has none.", "With a U, an order of the d orbitals can distort a crystal far more than it really does."], "caution": "Some of these results are doubtful; see the notes after them.", "structure": {"cell": {"a": 10.35, "b": 6.025, "c": 6.216, "beta": 122.82}, "sites": [["K", "2a", 0, 0, 0], ["K", "4i", 0.2415, 0, 0.7308], ["Co", "2d", 0, 0.5, 0.5], ["F", "4i", 0.2909, 0, 0.1975], ["F", "8j", 0.055, 0.2738, 0.349]], "relaxed_in": "r²SCAN+U (U = 2.3 eV on Co)", "starting_structure": "a calculated one from the Materials Cloud three-dimensional crystals database, as copied in the data set Massive Atomic Diversity"}, "values": {"refractive_index_at_long_wavelengths": 1.45, "electronic_permittivity": 2.11, "refractive_index_at_589_nm": 1.47, "refractive_index_at_589_nm_by_polarisation": {"at 49° from a": 1.46, "along b": 1.47, "at 16° from c": 1.47}, "birefringence_at_long_wavelengths": 0.016, "birefringence_at_589_nm": 0.017, "abbe_number": 45, "onset_of_direct_absorption_at_1_per_μm_eV": 5.23, "onset_above_band_gap_eV": 1.05, "onset_of_direct_absorption_at_10_per_μm_eV": 5.45, "direct_absorption_at_589_nm_per_μm": 0, "efficiency_of_an_ideal_solar_cell_0.5_μm_thick_by_direct_absorption_percent": 0.0}, "ground_state": {"method": "r²SCAN+U", "program": "dft", "energy_above_hull_meV_per_atom": 6, "magnetic_order": "antiferromagnetic"}, "notes_on_the_results": {"notes": ["Every transition is moved up by 1.61 eV, which makes the least direct gap 4.19 eV, as in HSE06. That is also its band gap.", "The transition across r²SCAN+U's least direct gap is forbidden or nearly so: its Kane energy 2|p|²/m is under 0.01 eV. No transition at that point up to 3.0 eV higher has a mean Kane energy of 1 eV.", "Direct absorption that is under 1 per μm, but can still matter in a thick piece, begins at the least direct gap of 4.19 eV.", "Some polarisation reaches 1 per μm at 4.28 eV, but from 4.34 to 5.11 eV none does, and only at 5.33 eV do they all. The first polarisation lies nearly perpendicular to the bc plane and the last along b, 90° apart. In between, the strongest absorption falls back to 0.00 per μm, at 4.85 eV.", "Up to 11 eV, the mean ε₂, smoothed, has peaks of 1.9 at 5.6 eV, 0.99 at 6.9 eV, 2.2 at 8.0 eV and 0.94 at 9.1 eV.", "A weaker band lies below the main absorption, and the onset at 1 per μm may be either's.", "The remaining notes are on the crystal's structure and ground state.", "The crystal's relaxation began in space group Fm-3m with 10 atoms in the primitive cell, and didn't keep that symmetry.", "The crystal lies 6 meV per atom above another structure of this formula, one built by analogy with a form of Na₃NiF₆, in space group P2_1/c."]}, "run_times": {"this_property": ["HSE06 single point with band energies (20 atoms, 24 k-points, bands at 6 k-points, spin-polarised): 64 s on 16 vCPUs (AMD EPYC).", "r²SCAN+U single point with independent-particle optics, 2 runs (20 atoms, 120 k-points, spin-polarised): 51 s (1 k-point for the optics, 44 empty bands) and 11 min (77 empty bands) on 16 vCPUs (AMD EPYC).", "Together these used 3.6 vCPU-hours."]}}